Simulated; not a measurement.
{"material": "HfO2 with Ca on 3.12% of the cation sites and compensating vacancies on 1.56% of the O sites, as a (001) film at +3% biaxial strain", "series": ["Fluorite oxides with 1 Ca on cation sites and 1 anion vacancy, in a cell of 32 formula units, as a (001) film at +3% strain: the host changes", "HfO2 with 1 X on cation sites and 1 anion vacancy, in a cell of 32 formula units, as a (001) film at +3% strain: the element X changes", "HfO2 with 1 Ca on cation sites and 1 anion vacancy, in a cell of 32 formula units, as a (001) film: the strain changes"], "method": "Plane-wave PAW DFT in our DFT code, with static nuclei, in a neutral periodic cell of 32 formula units, Hf31CaO63. Structures were searched with the learned potential PET-MAD, which also proposed the steps, and relaxed on r²SCAN+rVV10's forces at the k-point (¼, ¼, ¼). Values in r²SCAN, PBEsol and LDA are each relaxed again in that functional, on its own lattice, and HSE06's are single points on the r²SCAN+rVV10 structures. Energies, gaps and charges are taken on four k-points that include Γ, after a search for lower electronic states, which also tries spin in the main method, and in the others if the gap is narrow. A gap is between the last filled and the first empty level there, a defect's included. The smooth cutoff is centred at 570 eV, or 510 eV in HSE06. The film is a bulk cell with no surfaces, whose plane is held at this strain from the same composition's stress-free polar phase (positive is tensile). It can stretch and shear out of that plane. The polar phase's long axis is a, its polar and spacer layers alternate along b, and its polar axis is c. Space groups are those of the pure oxides. Each phase was tested for a plateau by relaxing its atoms further, towards 0.001 eV/Å, and then its cell if they moved, and any fall of over 0.5 meV per formula unit was kept. The cations are in one fixed quasi-random arrangement. Coordinations are Hoppe's effective ones, with their weighted bond lengths. PET-MAD tried each compensating vacancy or guest anion on each site in turn, separately in each stress-free phase. The search for the tetragonal phase leans against forms in which Hf and Zr lose their eighth bond, and of two searches for a sevenfold phase, one that keeps it whole is preferred to one that half collapses. Each rival phase is clamped to the same plane, in the lowest of the orientations that fit it best. The polar phase has the film's named orientation, and is listed again in its own lowest one, which is the fair match for its rivals. Lattices are in the first one's axes. The orientations that are tried follow the pure phase's shape and symmetry, so with dopants or vacancies an untried one can lie lower. The other methods keep the main one's orientations, which needn't be their lowest, as the functionals differ in how far they favour a denser one. A phase that wasn't found may last in an orientation that fits less well. Two cells' levels are lined up by the mean electrostatic potential at their O atoms. There is no vibrational, surface or interface energy.", "known_errors": ["The checks against measurements give mean differences, for r²SCAN+rVV10 unless another method is named. Our marks were set beforehand. A value's is in brackets, and changes between compositions or stresses have to be within 50% of their size, with 80% going the right way.", "The polar phase's lattice constants, against measured ones of HfO2 with Ce, Y or Zr and of ZrO2: 0.6% off on 16 values (mark 1%). This met our marks.", "The HSE06 gap, against a film of Hf0.5Zr0.5O2: 6% too high on 1 value (mark 10%). This met our marks.", "The tetragonal phase's energy over the monoclinic's at 0 K, against the heats of that change in hot HfO2 and ZrO2: 28% too high on 2 values (mark 30%); the change is 98% off. This missed our marks.", "Whether the dopants with which one lab found a high remanent polarisation (Y, La, Sr, Ba, Nd, Sm and Er) favour polar over monoclinic HfO2, at 6.25%, more than those with a low one (Al, Ga, In, Mg, Co and Ni): 42 of 42 pairs go the right way. This met our marks. The order within either group wasn't tested.", "Which way HfO2's phases move with more Y, Sr, Ba, Mg or Ce, against experiment: 5 of 6 go the right way. This met our marks. The wrong one is Mg's.", "Other dopants weren't checked, nor the effects of vacancies or strain.", "VASP's r²SCAN+rVV10 differs by 6% on 23 energies (of 36 meV per formula unit on average).", "In undoped crystals, on 33 energies (of 47 meV per formula unit on average), the differences from the RPA are 6% for r²SCAN+rVV10, 33% for r²SCAN, 13% for PBEsol, 35% for LDA and 50% for HSE06.", "A doped cell's stress-free phases are searched twice, the second time harder. So a lower form may remain.", "Another quasi-random arrangement of the dopants changed 84 energies between phases by 24% on average, and 28 meV per formula unit at most."], "doubts": ["Some of these results are doubtful; see the notes after them."], "energy_over_the_polar_phase_meV_per_formula_unit": {"monoclinic (P2₁/c)": {"r²SCAN+rVV10": -105.0, "PBEsol": -118.7, "LDA": -112.6, "HSE06": -119.1, "methods_agree_on_the_sign": "yes among these, but the polar phase isn't kept in r²SCAN"}, "antipolar orthorhombic (Pbca)": {"r²SCAN+rVV10": -37.6, "PBEsol": -33.5, "LDA": -39.5, "HSE06": -22.4, "methods_agree_on_the_sign": "yes among these, but the polar phase isn't kept in r²SCAN"}, "best-oriented polar": {"r²SCAN+rVV10": -27.7, "PBEsol": -25.3, "LDA": -25.8, "HSE06": -23.2, "methods_agree_on_the_sign": "yes among these, but the polar phase isn't kept in r²SCAN"}}, "lowest_of_these": {"r²SCAN+rVV10": "monoclinic", "PBEsol": "monoclinic", "LDA": "monoclinic", "HSE06": "monoclinic"}, "changes": {"from": "HfO2 with Ca on 3.12% of the cation sites and compensating vacancies on 1.56% of the O sites, as a (001) film at 0% biaxial strain", "the monoclinic (P2₁/c) phase's energy over that of the polar phase in the film's named orientation, in meV per formula unit": {"r²SCAN+rVV10": -72.9, "PBEsol": -71.3, "LDA": -75.3, "HSE06": -67.5, "methods_agree_on_the_sign": "yes among these, but the polar phase isn't kept in r²SCAN"}, "the antipolar orthorhombic (Pbca) phase's energy over that of the polar phase in the film's named orientation, in meV per formula unit": {"r²SCAN+rVV10": -21.2, "PBEsol": -19.9, "LDA": -24.4, "HSE06": -9.4, "methods_agree_on_the_sign": "yes among these, but the polar phase isn't kept in r²SCAN"}, "the best-oriented polar phase's energy over that of the polar phase in the film's named orientation, in meV per formula unit": {"r²SCAN+rVV10": -27.7, "PBEsol": -25.3, "LDA": -25.8, "HSE06": -23.2, "methods_agree_on_the_sign": "yes among these, but the polar phase isn't kept in r²SCAN"}, "the polar phase's gap, in eV": {"r²SCAN+rVV10": -0.07, "PBEsol": -0.04, "LDA": -0.12, "HSE06": -0.07, "methods_agree_on_the_sign": "yes among these, but the polar phase isn't kept in r²SCAN"}, "the polar phase's last filled and first empty levels, in eV": {"HSE06": [0.02, -0.05]}}, "phases": {"polar orthorhombic (Pca2₁)": {"search": "PET-MAD relaxed 17 starts, of which 17 kept this phase, and r²SCAN+rVV10 refined 1.", "r²SCAN+rVV10": {"a_b_c_A": [5.392, 5.172, 4.983], "angles_deg": [90.0, 89.7, 90.0], "volume_per_cation_site_A3": 34.74, "by_element": {"Ca": {"coordination": 5.9, "bond_A": 2.33, "bader_charge_e": 1.59}, "Hf": {"coordination": 6.4, "bond_A": 2.139, "bader_charge_e": 2.73}, "O": {"coordination": 3.3, "bond_A": 2.143, "bader_charge_e": -1.37}}, "mean_anion_shifts_from_fluorite_A": {"tetragonal_along_a": 0.386, "polar_along_c": 0.235, "antipolar_along_c": 0.26}, "mean_stress_in_the_plane_GPa": 11.3, "rms_shift_from_the_pure_phase_A": 0.12}, "PBEsol": {"a_b_c_A": [5.389, 5.172, 4.98], "angles_deg": [90.0, 89.7, 90.0]}, "LDA": {"a_b_c_A": [5.341, 5.13, 4.925]}, "gap_eV": {"r²SCAN+rVV10": 3.97, "PBEsol": 3.6, "LDA": 3.47, "HSE06": 5.14}, "lowest_sites_found": [{"what": "anion vacancy", "bonded_sites": ["Ca", "Hf", "Hf"], "nearest_dopant_A": 2.1}]}, "monoclinic (P2₁/c)": {"search": "PET-MAD relaxed 18 starts, of which 18 kept this phase, and r²SCAN+rVV10 refined 2.", "r²SCAN+rVV10": {"a_b_c_A": [5.392, 5.172, 5.086], "angles_deg": [90.0, 99.6, 90.0], "volume_per_cation_site_A3": 34.96, "by_element": {"Ca": {"coordination": 5.9, "bond_A": 2.275, "bader_charge_e": 1.57}, "Hf": {"coordination": 6.6, "bond_A": 2.127, "bader_charge_e": 2.72}, "O": {"coordination": 3.4, "bond_A": 2.132, "bader_charge_e": -1.36}}, "mean_stress_in_the_plane_GPa": 3.7}, "r²SCAN": {"a_b_c_A": [5.409, 5.185, 5.1], "angles_deg": [90.0, 99.7, 90.0]}, "PBEsol": {"a_b_c_A": [5.389, 5.172, 5.087], "angles_deg": [90.0, 99.9, 90.0]}, "LDA": {"a_b_c_A": [5.341, 5.13, 5.043], "angles_deg": [90.0, 100.0, 90.0]}, "gap_eV": {"r²SCAN+rVV10": 4.31, "r²SCAN": 4.4, "PBEsol": 3.89, "LDA": 3.8, "HSE06": 5.46}, "last_filled_and_first_empty_levels'_shifts_from_the_polar_phase_eV": {"HSE06": [-0.01, 0.31]}, "lowest_sites_found": [{"what": "anion vacancy", "bonded_sites": ["Ca", "Hf", "Hf"], "nearest_dopant_A": 2.1}]}, "antipolar orthorhombic (Pbca)": {"search": "PET-MAD relaxed 17 starts, of which 17 kept this phase, and r²SCAN+rVV10 refined 1.", "r²SCAN+rVV10": {"a_b_c_A": [5.392, 5.172, 4.887], "angles_deg": [90.0, 89.7, 90.0], "volume_per_cation_site_A3": 34.07, "by_element": {"Ca": {"coordination": 6.0, "bond_A": 2.341, "bader_charge_e": 1.59}, "Hf": {"coordination": 6.7, "bond_A": 2.147, "bader_charge_e": 2.73}, "O": {"coordination": 3.4, "bond_A": 2.148, "bader_charge_e": -1.37}}, "mean_stress_in_the_plane_GPa": 10.2}, "r²SCAN": {"a_b_c_A": [5.409, 5.185, 4.905], "angles_deg": [90.0, 89.7, 90.0]}, "PBEsol": {"a_b_c_A": [5.389, 5.172, 4.886], "angles_deg": [90.0, 89.7, 90.0]}, "LDA": {"a_b_c_A": [5.341, 5.13, 4.838], "angles_deg": [90.0, 89.7, 90.0]}, "gap_eV": {"r²SCAN+rVV10": 4.63, "r²SCAN": 4.65, "PBEsol": 4.05, "LDA": 4.0, "HSE06": 5.78}, "last_filled_and_first_empty_levels'_shifts_from_the_polar_phase_eV": {"HSE06": [-0.09, 0.55]}, "lowest_sites_found": [{"what": "anion vacancy", "bonded_sites": ["Ca", "Hf", "Hf"], "nearest_dopant_A": 2.0}]}, "tetragonal (P4₂/nmc)": {"search": "PET-MAD relaxed 1 start, of which 0 kept this phase, and r²SCAN+rVV10 refined 1.", "not_found": "In r²SCAN+rVV10 it relaxed to a structure nearer to the polar phase. It ended 0.10 Å rms from the pure polar phase, with 0 atoms over 0.7 Å from its sites, and 13% of the way to the Pbcn phase. That end lies at -27.7 meV per formula unit from the polar phase."}, "non-polar orthorhombic (Pbcn)": {"search": "PET-MAD relaxed 2 starts, of which 0 kept this phase, and r²SCAN+rVV10 refined 1.", "not_found": "In r²SCAN+rVV10 it relaxed to a structure nearer to the polar phase. It ended 0.10 Å rms from the pure polar phase, with 0 atoms over 0.7 Å from its sites, and 13% of the way to the Pbcn phase. That end lies at -27.7 meV per formula unit from the polar phase."}, "best-oriented polar": {"search": "PET-MAD relaxed 18 starts, of which 18 kept this phase, and r²SCAN+rVV10 refined 1.", "r²SCAN+rVV10": {"a_b_c_A": [5.392, 5.172, 4.937], "angles_deg": [89.9, 89.9, 90.0], "volume_per_cation_site_A3": 34.42, "by_element": {"Ca": {"coordination": 5.9, "bond_A": 2.32, "bader_charge_e": 1.59}, "Hf": {"coordination": 6.4, "bond_A": 2.136, "bader_charge_e": 2.73}, "O": {"coordination": 3.3, "bond_A": 2.139, "bader_charge_e": -1.37}}, "mean_stress_in_the_plane_GPa": 8.6}, "r²SCAN": {"a_b_c_A": [5.409, 5.185, 4.962], "angles_deg": [90.0, 89.9, 90.0]}, "PBEsol": {"a_b_c_A": [5.389, 5.172, 4.935], "angles_deg": [89.9, 89.9, 90.0]}, "LDA": {"a_b_c_A": [5.341, 5.13, 4.884], "angles_deg": [89.9, 89.8, 90.0]}, "gap_eV": {"r²SCAN+rVV10": 4.12, "r²SCAN": 4.27, "PBEsol": 3.73, "LDA": 3.64, "HSE06": 5.29}, "last_filled_and_first_empty_levels'_shifts_from_the_polar_phase_eV": {"HSE06": [-0.09, 0.06]}}}, "r²SCAN+rVV10_structure_of_the_polar_phase": {"cell_A": [[10.785, 0.0, 0.0], [0.0, 10.344, 0.0], [0.057, -0.004, 9.967]], "fractional_positions": {"Ca": "0.0129 0.0098 0.0042", "Hf": "0.0157 0.0064 0.5012; 0.9852 0.2400 0.2482; 0.9866 0.2433 0.7530; 0.0200 0.5057 0.0073; 0.0202 0.5003 0.4951; 0.9851 0.7424 0.2502; 0.9891 0.7302 0.7287; 0.2306 0.0074 0.2505; 0.2328 0.0073 0.7528; 0.2636 0.2400 0.9975; 0.2664 0.2410 0.5013; 0.2375 0.5081 0.2493; 0.2340 0.5064 0.7520; 0.2685 0.7481 0.0029; 0.2699 0.7468 0.5008; 0.5161 0.0104 0.9982; 0.5179 0.0088 0.4985; 0.4816 0.2422 0.2492; 0.4848 0.2429 0.7482; 0.5114 0.5026 0.0024; 0.5155 0.5064 0.5024; 0.4847 0.7438 0.2510; 0.4843 0.7448 0.7498; 0.7369 0.0133 0.2439; 0.7366 0.0108 0.7457; 0.7658 0.2459 0.0009; 0.7690 0.2449 0.5015; 0.7328 0.5044 0.2535; 0.7338 0.5100 0.7520; 0.7467 0.7397 0.0090; 0.7641 0.7458 0.4987", "O": "0.1418 0.1477 0.1301; 0.1078 0.1391 0.3755; 0.1413 0.1358 0.6212; 0.1224 0.1563 0.8691; 0.0695 0.4088 0.1798; 0.1848 0.4051 0.4256; 0.0707 0.4062 0.6733; 0.1851 0.4117 0.9294; 0.1434 0.6397 0.1213; 0.1088 0.6370 0.3713; 0.1405 0.6412 0.6212; 0.0974 0.6390 0.8704; 0.0779 0.8992 0.1914; 0.1850 0.9092 0.4343; 0.0648 0.9063 0.6826; 0.1840 0.8990 0.9195; 0.3897 0.1089 0.1217; 0.3594 0.1116 0.3727; 0.3929 0.1121 0.6215; 0.3634 0.1071 0.8725; 0.3207 0.3457 0.1744; 0.4333 0.3439 0.4271; 0.3190 0.3444 0.6770; 0.4321 0.3422 0.9240; 0.3916 0.6101 0.1252; 0.3592 0.6120 0.3742; 0.3913 0.6106 0.6244; 0.3539 0.6142 0.8735; 0.3243 0.8457 0.1769; 0.4340 0.8455 0.4256; 0.3215 0.8449 0.6755; 0.4374 0.8446 0.9262; 0.6359 0.1422 0.1201; 0.6103 0.1389 0.3694; 0.6413 0.1421 0.6201; 0.6090 0.1402 0.8704; 0.5684 0.4047 0.1764; 0.6821 0.4065 0.4275; 0.5703 0.4094 0.6790; 0.6841 0.4137 0.9287; 0.6350 0.6376 0.1306; 0.6068 0.6404 0.3783; 0.6422 0.6430 0.6279; 0.6018 0.6392 0.8788; 0.5771 0.9013 0.1677; 0.6841 0.9058 0.4194; 0.5716 0.9074 0.6731; 0.6939 0.9079 0.9208; 0.8776 0.1217 0.1286; 0.8609 0.1079 0.3761; 0.8926 0.1135 0.6234; 0.8547 0.1211 0.8681; 0.8208 0.3507 0.1747; 0.9320 0.3432 0.4233; 0.8183 0.3478 0.6748; 0.9307 0.3535 0.9226; 0.8879 0.6142 0.1149; 0.8548 0.6144 0.3681; 0.8911 0.6032 0.6161; 0.8508 0.6507 0.8634; 0.8301 0.8532 0.1567; 0.9333 0.8403 0.4274; 0.8249 0.8476 0.6733"}}, "notes_on_the_results": {"doubts": ["In r²SCAN, the polar phase relaxed to a structure nearer to the monoclinic phase. It ended 0.09 Å rms from the pure monoclinic phase, with 0 atoms over 0.7 Å from its sites, and 9% of the way to the tetragonal phase."]}, "run_times": ["one phase's search with PET-MAD, and its r²SCAN+rVV10 relaxations in our DFT code, 10 runs (95 atoms): 480 to 2,834 s each on 4 vCPUs (AMD EPYC).", "tighter r²SCAN+rVV10 relaxations of the phases in our DFT code, 5 runs (95 atoms): 96 to 265 s each on 8 vCPUs (Intel Xeon).", "one phase's r²SCAN+rVV10 relaxations in our DFT code as a clamped film, with starts and steps from PET-MAD, 6 runs (95 atoms): 129 to 218 s each on 8 vCPUs (AMD EPYC, Intel Xeon).", "r²SCAN+rVV10 single points in our DFT code, with a search for lower electronic states and Bader charges (95 atoms): 3,066 s on 8 vCPUs (Intel Xeon).", "the phases, bands and saddle relaxed again in r²SCAN, in our DFT code, with steps from PET-MAD (95 atoms): 326 s on 8 vCPUs (AMD EPYC).", "tighter r²SCAN relaxations of the phases in our DFT code (95 atoms): 467 s on 8 vCPUs (Intel Xeon).", "r²SCAN single points in our DFT code, with a search for lower electronic states (95 atoms): 301 s on 8 vCPUs (Intel Xeon).", "the phases, bands and saddle relaxed again in PBEsol, in our DFT code, with steps from PET-MAD (95 atoms): 1,510 s on 8 vCPUs (AMD EPYC).", "tighter PBEsol relaxations of the phases in our DFT code (95 atoms): 195 s on 8 vCPUs (Intel Xeon).", "PBEsol single points in our DFT code, with a search for lower electronic states (95 atoms): 300 s on 8 vCPUs (Intel Xeon).", "the phases, bands and saddle relaxed again in LDA, in our DFT code, with steps from PET-MAD (95 atoms): 3,030 s on 8 vCPUs (AMD EPYC).", "tighter LDA relaxations of the phases in our DFT code (95 atoms): 142 s on 8 vCPUs (AMD EPYC).", "LDA single points in our DFT code, with a search for lower electronic states (95 atoms): 205 s on 8 vCPUs (Intel Xeon).", "HSE06 single points in our DFT code, with a search for lower electronic states (95 atoms): 3,363 s on 16 vCPUs (Intel Xeon).", "HSE06 single points in our DFT code, with a search for lower electronic states, 2 runs (95 atoms): 18 to 22 s each on one H100."]}